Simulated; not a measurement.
{"formula": "BaAg4Br6", "space_group": "I-42m", "property": "phonon spectrum", "method": {"name": "harmonic phonons by finite displacements in r²SCAN+rVV10", "program": "Our DFT code for the forces and phonopy 4.13 for the interpolation, with our own scripts for the force constants and sums", "known_error": "In our tests of r²SCAN, 11 of 136 crystals with a measured structure had an imaginary mode, and in 7 crystals whose lowest mode was at 20i to 73i cm⁻¹, VASP's lay within 9 cm⁻¹ of it."}, "notes": ["The force constants are from frozen waves at 4 distinct wavevectors, on a superlattice that is at least 11 Å across.", "The LO–TO splitting is from Born charges and ε∞ found by perturbation theory in our DFT code with r²SCAN.", "The optical frequencies at Γ are without the shift of the longitudinal modes.", "The zone's boundary is listed only where a wave doubles the cell.", "The dispersion's lines are in the reciprocal axes of the conventional cell, and run from Γ up to the wave that doubles the primitive cell. A point with * is interpolated, which is least sure for the lowest branches, and can make a real mode imaginary. At ζ = 0 the longitudinal modes have their shift for that direction.", "A negative frequency is an imaginary one.", "Wavevectors q are in the reciprocal axes of the conventional cell.", "The remaining notes are on the crystal's structure and ground state.", "r²SCAN+rVV10 puts Cu's and Ag's filled d levels too high, so such a compound's gap is typically 1 to 2 eV too narrow, and can close."], "caution": "Some of these results are doubtful; see the notes after them.", "structure": {"cell": {"a": 5.557, "c": 21.428}, "sites": [["Ag", "8i", 0.181, 0.181, 0.3304], ["Ba", "2a", 0, 0, 0], ["Br", "4e", 0, 0, 0.2271], ["Br", "8h", 0, 0.5, 0.0868]], "relaxed_in": "r²SCAN+rVV10", "starting_structure": "a calculated one from the Alexandria database"}, "values": {"has_imaginary_modes": true, "most_imaginary_frequency_cm-1": -22, "most_imaginary_at": "q = (1/2, 1/2, 0)", "highest_frequency_cm-1": 186, "optical_frequencies_at_gamma_cm-1": [8, 8, 21, 21, 38, 41, 41, 42, 67, 73, 73, 87, 93, 93, 95, 100, 100, 105, 107, 108, 108, 127, 131, 131, 131, 136, 158, 158, 178, 181], "highest_longitudinal_frequency_at_gamma_cm-1": 186, "frequencies_at_zone_boundary_cm-1": {"q = (1/2, 1/2, 0)": [-22, -16, 7, 8, 32, 34, 36, 40, 44, 44, 51, 57, 61, 83, 85, 95, 95, 98, 99, 99, 100, 107, 108, 117, 120, 131, 136, 142, 144, 145, 146, 180, 180], "q = (0, 0, 1)": [3, 3, 12, 12, 24, 24, 32, 35, 35, 45, 45, 46, 77, 77, 88, 93, 93, 96, 96, 101, 107, 110, 110, 111, 127, 131, 131, 141, 144, 158, 158, 180, 186], "q = (1/2, 0, 1/2)": [16, 23, 25, 30, 31, 34, 36, 40, 45, 62, 63, 66, 73, 74, 83, 84, 89, 92, 95, 103, 107, 113, 116, 124, 126, 127, 133, 141, 142, 147, 148, 177, 178]}, "dispersion_cm-1": {"(ζ, 0, 0)": {"ζ = 0": [0, 0, 0, 8, 9, 21, 25, 38, 41, 41, 42, 67, 73, 74, 87, 93, 95, 95, 100, 104, 105, 107, 109, 127, 131, 131, 131, 136, 137, 158, 158, 178, 181], "ζ = 1/12*": [-1, 8, 12, 12, 13, 23, 26, 36, 38, 41, 47, 67, 73, 75, 86, 92, 93, 95, 100, 105, 106, 107, 109, 127, 128, 130, 134, 136, 137, 157, 157, 178, 180], "ζ = 1/2*": [16, 23, 25, 30, 32, 32, 36, 40, 45, 62, 62, 66, 72, 75, 81, 86, 88, 92, 95, 102, 109, 111, 117, 124, 125, 127, 134, 141, 143, 146, 149, 177, 178], "ζ = 1": [3, 3, 12, 12, 24, 24, 32, 35, 35, 45, 45, 46, 77, 77, 88, 93, 93, 96, 96, 101, 107, 110, 110, 111, 127, 131, 131, 141, 144, 158, 158, 180, 186]}, "(ζ, ζ, 0)": {"ζ = 0": [0, 0, 0, 8, 9, 21, 25, 38, 41, 41, 42, 67, 73, 74, 87, 93, 95, 95, 100, 104, 105, 107, 109, 127, 131, 131, 131, 136, 137, 158, 158, 178, 181], "ζ = 1/4*": [7, 13, 14, 24, 25, 29, 36, 37, 44, 58, 61, 68, 69, 73, 76, 87, 91, 93, 100, 103, 106, 111, 111, 125, 126, 128, 131, 139, 144, 147, 155, 178, 179], "ζ = 1/2": [-22, -16, 7, 8, 32, 34, 36, 40, 44, 44, 51, 57, 61, 83, 85, 95, 95, 98, 99, 99, 100, 107, 108, 117, 120, 131, 136, 142, 144, 145, 146, 180, 180]}, "(0, 0, ζ)": {"ζ = 0": [0, 0, 0, 8, 8, 21, 21, 38, 41, 41, 42, 67, 73, 73, 90, 93, 93, 95, 100, 100, 107, 109, 109, 113, 127, 131, 131, 136, 147, 158, 158, 181, 186], "ζ = 1/2*": [2, 2, 10, 10, 22, 22, 24, 34, 38, 38, 44, 61, 75, 75, 88, 93, 93, 98, 98, 98, 107, 109, 109, 112, 127, 131, 131, 138, 146, 158, 158, 180, 186], "ζ = 1": [3, 3, 12, 12, 24, 24, 32, 35, 35, 45, 45, 46, 77, 77, 88, 93, 93, 96, 96, 101, 107, 110, 110, 111, 127, 131, 131, 141, 144, 158, 158, 180, 186]}}, "density_of_states": {"bin_width_cm-1": 10, "percent_of_modes": [1, 5, 8, 9, 4, 4, 5, 5, 6, 8, 9, 5, 6, 7, 7, 3, 0, 5, 1], "percent_imaginary": 1.2}, "mean_frequency_cm-1": null, "zero_point_energy_meV_per_atom": null, "vibrational_entropy_J_per_K_mol_atoms": null, "isochoric_heat_capacity_J_per_K_mol_atoms": null}, "ground_state": {"method": "r²SCAN+rVV10", "program": "our DFT code", "energy_above_hull_meV_per_atom": 60, "magnetic_order": "none"}, "notes_on_the_results": {"notes": ["There are imaginary modes at 1 of the 4 wavevectors that were calculated. The lowest calculated mode is 22i cm⁻¹ at q = (1/2, 1/2, 0). It has 56% of its kinetic energy on Ag and 44% on Br, and moves the atoms mostly perpendicular to c. So the crystal would probably distort at 0 K, unless zero-point motion prevents it. Heat can make such a structure stable, which harmonic phonons can't show.", "The sums over the modes don't count as values, since they need every mode to be real. With every imaginary mode, which is 1.2% of all, taken as a real one of the same size, the sums over the zone give a mean frequency of 88 cm⁻¹, a zero-point energy of 16.3 meV per atom, and at 298 K an entropy of 52.1 and a heat capacity of 24.5 J/(K·mol of atoms). The lowest gap in the spectrum runs from 158 to 177 cm⁻¹."]}, "run_times": {"this_property": ["Our DFT code, r²SCAN+rVV10 single point (11 atoms, 72 k-points): 20 s on 4 vCPUs (Intel Xeon).", "Our DFT code, r²SCAN+rVV10 single point, 44 runs: from 6 s (11 atoms, 72 k-points) to 90 s (22 atoms, 36 k-points) on 16 vCPUs, summing to 18 min.", "Our DFT code, r²SCAN DFPT permittivity and Born charges with their ground state (11 atoms, 75 k-points, further k-points of its own for the field's response): 20 s on 16 vCPUs (Intel Xeon).", "phonopy, phonon spectrum and thermal properties from given force constants (11 atoms): 6 s on 4 vCPUs (Intel Xeon).", "phonopy, phonon density of states from given force constants (11 atoms): 3 s on 4 vCPUs (Intel Xeon).", "phonopy, phonon dispersion from given force constants (11 atoms): 3 s on 4 vCPUs (Intel Xeon).", "Together these used 5.0 vCPU-hours."]}}